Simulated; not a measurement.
{"formula": "CaRh2P2", "space_group": "P3_221", "property": "refractive index and optical absorption", "method": {"name": "r²SCAN by independent particles, moved to HSE06's gap, without excitons, local fields, phonons or spin–orbit coupling", "program": "dft", "known_error": "In our tests on 54 crystals with direct gaps over 1.2 eV, it missed the refractive index measured below the gap by 3% on average, while Abbe numbers were about a quarter too high, and absorption near the edge was often only half the measured."}, "notes": ["The onsets share the error of HSE06's gap. In our tests on 13 compounds of Ru, Rh or Os without moments, to which it gave under 2.3 eV, HSE06's gap was always wider than the measured one, by 0.35 eV on average."], "caution": "Some of these results are doubtful; see the notes after them.", "values": {"refractive_index_at_long_wavelengths": 5.55, "electronic_permittivity": 30.8, "refractive_index_at_589_nm": 3.9, "refractive_index_at_589_nm_by_polarisation": {"across c": 4.42, "along c": 2.85}, "birefringence_at_long_wavelengths": 0.556, "birefringence_at_589_nm": 1.564, "abbe_number": null, "onset_of_direct_absorption_at_1_per_μm_eV": 0.7, "onset_above_band_gap_eV": 0.28, "onset_of_direct_absorption_at_10_per_μm_eV": 0.86, "direct_absorption_at_589_nm_per_μm": 60, "efficiency_of_an_ideal_solar_cell_0.5_μm_thick_by_direct_absorption_percent": 9.7}, "structure": {"cell": {"a": 6.617, "c": 6.97}, "sites": [["Ca", "3a", 0.3965, 0, "2/3"], ["Rh", "3a", 0.8671, 0, "2/3"], ["Rh", "3b", 0.4781, 0, "1/6"], ["P", "6c", 0.1114, 0.7732, 0.0423]], "relaxed_in": "r²SCAN", "starting_structure": "a calculated one from the Open Quantum Materials Database"}, "ground_state": {"method": "r²SCAN", "program": "dft", "energy_above_hull_meV_per_atom": 0, "magnetic_order": "none"}, "notes_on_the_results": {"notes": ["Every transition is moved up by 0.31 eV, which makes the least direct gap 0.70 eV, as in HSE06. The band gap in HSE06 is 0.42 eV, and without phonons nothing is absorbed between the two.", "The transition across r²SCAN's least direct gap, at Γ, is weak: its Kane energy 2|p|²/m is 0.73 eV, as a mean over polarisations (1.1 across c and 0.00 along c). That is summed over the 2 transitions within about 0.03 eV of the lowest. The first transition at that point whose mean Kane energy is 1 eV or more lies 1.33 eV higher.", "The polarisations' onsets lie close together: their spread, from where one reaches 1 per μm to where all do, is 0.03 eV.", "Up to 8 eV, the mean ε₂, smoothed by 0.1 eV, has a peak of 39 at 1.3 eV.", "Light of 589 nm lies above the direct gap, so the index there is the real part of a complex one, which we haven't tested and which can change fast with the wavelength. The mean index doesn't rise from 656 nm to 486, where it is 4.27 and 3.18, so it has no Abbe number.", "Sunlight (AM1.5G) offers 66.8 mA/cm² above the band gap of 0.42 eV, of which a film 500 nm thick on a mirror, with no reflection at its front, absorbs 60.5 by direct transitions. With only the radiative loss of a perfect absorber with that gap, a film's efficiency would be 9.7%.", "Spin–orbit coupling, which is left out, narrows the least direct gap by 0.07 eV, and may move the onsets by as much.", "The remaining notes are on the crystal's structure and ground state.", "Learned potentials relaxed some other structures of this formula and put them higher, and DFT didn't calculate them, so one may still be lower.", "In r²SCAN, a gap as narrow as this crystal's is often half the real one, or less."]}, "run_times": {"this_property": ["HSE06 single point with band energies, 3 runs (15 atoms, 4×4×4 k-mesh): from 51 s (bands at 4 k-points) to 77 s (bands at 14 k-points) on 16 vCPUs (AMD EPYC), summing to 3.2 min.", "r²SCAN single point with independent-particle optics (15 atoms, 135 k-points, 179 bands, k·p interpolation between the k-points): 85 s on 4 vCPUs (AMD EPYC).", "r²SCAN single point with independent-particle optics (15 atoms, 135 k-points, 1 k-point for the optics, 64 empty bands): 40 s on 4 vCPUs (AMD EPYC).", "Together these used 60 vCPU-minutes."]}}